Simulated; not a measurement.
{"material": "Fm-3m Co(111) on P4/mmm TiAlN₂(001) [rock salt (100)]", "family": "joints between two conductors", "design": {"substrate": "TiAlN2", "film": "Co Fm-3m", "fit": 1}, "method": "One abrupt interface between two stoichiometric slabs in vacuum, at 0 K, with the film strained to the substrate. Indices are on the axes of each space group's standard setting. Each crystal was relaxed beforehand in r²SCAN+rVV10 in VASP. The learned potential PET-MAD ranked its faces and endings, and with D3 chose the arrangement, and but for magnetic metals and some other magnets set the film's thinning and inner displacements and each slab's far face, which DFT holds as they are. r²SCAN+rVV10 in our DFT code (PAW, 480 eV, dipole correction) relaxed up to 6 Å on each side of the interface, and the same atoms of each slab alone, for up to three pairs of endings. The values are those of the pair with the highest work of separation less the cost of its two cuts, which is the potential's less what the bare slabs gain in DFT.", "check_against_measurements": {"summary": "The works were compared with published values for 30 pairs. The 6 pairs of solid elements, whose values rest on estimated surface energies, were 0.27 J/m² off (root mean square), but the 24 of a metal on a carbide, nitride or boride, mostly measured as liquid drops and then raised by 28% (the median by which the solid metals' calculated surface energies exceed their liquids' measured surface tensions), were 1.3 J/m² too high on average, and their differences hardly beat predicting none (1.15 against 1.26 J/m²). The work functions of 41 faces, nearly all of elements, were 0.31 eV off, and 0.11 eV too low on average. Works between other compounds, and the distance, are unchecked. About a fifth of the library was added after this comparison: most of its magnets, ordered alloys and semimetals, every crystal of over 24 atoms, and those with Pr, Nd or a noble gas.", "properties": {"work of separation": {"bar": "missed, with an error in a change of 1.18 J/m², against a bar of 0.45 and 1.44 for predicting no change", "least_change_taken_as_resolved": "1.45 J/m²"}, "contact potential": {"bar": "missed, with an error in a change of 0.41 eV, against a bar of 0.30 and 0.82 for predicting no change", "least_change_taken_as_resolved": "0.45 eV"}}}, "warnings": ["Under this face, TiAlN₂'s ordered cell has planes with unlike shares of Al and Ti, where a random alloy's are alike. So its bare levels and the values belong to this ordering and ending, and needn't be the alloy's.", "TiAlN₂ is a small ordered cell, which stands for a crystal whose mixed atoms are usually disordered.", "Nothing tests how far the two crystals would react in time, or whether this interface could be grown. Other faces, endings or oxygen contents can give very different values."], "substrate": {"formula": "TiAlN2", "space_group": "P4/mmm", "lattice_lengths_A": [2.923, 2.923, 4.207], "face": "(001)", "cells_in_the_ending": 1, "outer_planes_before_relaxing": "TiN, AlN at 2.1 Å", "on_the_relaxed_bare_face": "each element's outermost atom lies at a depth of 0.0 Å for N, 0.0 Å for Ti and 2.1 Å for Al", "bare_work_function_eV": 1.64}, "film": {"formula": "Co", "space_group": "Fm-3m", "lattice_lengths_A": [3.502, 3.502, 3.502], "face": "(111)", "cells_in_the_ending": 1, "outer_planes_before_relaxing": "Co, Co at 2.0 Å", "note": "The lattice lengths are the unstrained crystal's, and the bare levels the strained film's.", "bare_work_function_eV": 5.27}, "fit": "5 cells of Co(111) on 3 of TiAlN₂(001), with [1-21] along [110], in 25.6 Å² and 66 atoms; the film is strained by +0.2% and −3.6% in the plane and +1.9% along its normal", "values": {"work_of_separation_J_per_m2": 3.23, "shortest_distance_across_A": 2.06, "contact_potential_eV": 3.63}, "standard_errors": {}, "definitions": {"work_of_separation_J_per_m2": "The energy to part the interface into two relaxed slabs, with the film still strained.", "shortest_distance_across_A": "The shortest distance between an atom of the substrate and one of the film.", "contact_potential_eV": "The film's work function less the substrate's, on the bare faces that join."}, "search": ["the learned potential PET-MAD, with D3's dispersion, relaxed 32 placings of 2 pairs of endings, and has a work of separation of 3.33 J/m² for this one", "TiAlN₂ ends, before relaxing and in one cell of its face, in TiN, AlN at 2.1 Å", "TiAlN₂'s indices are on its ordered cell's axes, and its (001) is the (100) face of its parent rock salt", "the potential has no spin, and was given Ni in place of Co", "in the search, ferromagnetic Co kept its bulk's structure throughout"], "other_endings": ["in the same DFT with TiAlN₂ ending in AlN, TiN at 2.1 Å, which ranks 1.10 J/m² behind: contact potential +2.69 eV and work of separation 2.12 J/m², with a bare work function of 2.58 eV for TiAlN₂ and Co–Al nearest across (its joined cell's furthest atom, of Al, moved 0.37 Å)"], "bonding": "shortest distance across 2.06 Å (Co–N, the film's atom first); contacts within 1.17 times their covalent radii and 0.7 Å of both atoms' shortest: Co–N 3.9 per nm² at 2.06 Å, Co–Ti 27.3 per nm² at 2.37–3.06 Å", "structure": {"cell_A": [[2.923, 2.923, 0.0], [-5.847, 2.923, 0.0], [0.0, 0.0, 38.4]], "symbols": "Al N Ti N Al N Ti N Al N Ti N Al N Ti N Al N Ti N Al N Ti N Al N Ti N Al N Ti N Al N Ti N Co Co Co Co Co Co Co Co Co Co Co Co Co Co Co Co Co Co Co Co Co Co Co Co Co Co Co Co Co Co", "substrate_atoms": 36, "positions_from_the_learned_potential_A": [[-2.92, 2.93, 7.68], [-1.47, 4.39, 7.59], [-1.46, 4.38, 9.75], [-2.92, 2.92, 9.75], [-2.92, 2.92, 11.83], [-1.46, 4.39, 11.83], [-1.46, 4.38, 13.94], [-2.92, 2.92, 13.88], [-2.92, 2.92, 16.04], [-1.46, 4.38, 15.96], [-1.47, 4.37, 18.3], [-2.92, 2.92, 17.96], [-0.0, 0.0, 7.68], [1.46, 1.46, 7.59], [1.46, 1.46, 9.75], [2.92, 2.92, 9.75], [0.0, 0.0, 11.83], [1.46, 1.46, 11.83], [1.46, 1.46, 13.94], [-2.92, 5.85, 13.88], [-2.92, 5.84, 16.04], [1.46, 1.46, 15.96], [-4.41, 4.35, 18.3], [-2.93, 5.84, 17.94], [-0.0, 2.93, 7.68], [-1.47, 1.46, 7.59], [-1.46, 1.46, 9.75], [-0.0, 2.92, 9.75], [0.0, 2.92, 11.83], [-1.46, 1.46, 11.83], [-1.46, 1.46, 13.94], [0.0, 2.92, 13.88], [0.0, 2.93, 16.05], [-1.46, 1.46, 15.97], [-1.46, 1.47, 18.3], [0.0, 2.93, 17.98], [1.79, 3.16, 30.81], [-2.7, 5.69, 28.75], [-3.67, 4.72, 26.69], [1.79, 3.16, 24.63], [-2.7, 5.69, 22.57], [-3.67, 4.72, 20.51], [-2.89, 1.99, 30.81], [-1.53, 1.6, 28.75], [0.42, 3.55, 26.69], [-2.89, 1.99, 24.63], [-1.53, 1.6, 22.57], [0.42, 3.55, 20.51], [-0.55, 2.57, 30.81], [0.81, 2.18, 28.75], [-0.16, 1.21, 26.69], [-0.55, 2.57, 24.63], [0.81, 2.18, 22.57], [-0.16, 1.21, 20.51], [-4.64, 3.74, 30.81], [-3.28, 3.35, 28.75], [-4.25, 2.38, 26.69], [-4.64, 3.74, 24.63], [-3.28, 3.35, 22.57], [-4.25, 2.38, 20.51], [-2.31, 4.33, 30.81], [-0.94, 3.94, 28.75], [-1.92, 2.96, 26.69], [-2.31, 4.33, 24.63], [-0.94, 3.94, 22.57], [-1.92, 2.96, 20.51]], "relaxed_positions_A": [[-2.92, 2.93, 7.68], [-1.47, 4.39, 7.59], [-1.46, 4.38, 9.75], [-2.92, 2.92, 9.75], [-2.92, 2.92, 11.83], [-1.46, 4.39, 11.83], [-1.43, 4.4, 13.95], [-2.9, 2.95, 13.9], [-2.89, 2.97, 16.1], [-1.41, 4.42, 15.99], [-1.41, 4.46, 18.37], [-2.86, 2.99, 18.0], [-0.0, 0.0, 7.68], [1.46, 1.46, 7.59], [1.46, 1.46, 9.75], [2.92, 2.92, 9.75], [0.0, 0.0, 11.83], [1.46, 1.46, 11.83], [1.48, 1.49, 13.95], [-2.9, 5.87, 13.9], [-2.88, 5.89, 16.1], [1.49, 1.51, 15.97], [-4.31, 4.43, 18.46], [-2.86, 5.91, 17.99], [-0.0, 2.93, 7.68], [-1.47, 1.46, 7.59], [-1.46, 1.46, 9.75], [-0.0, 2.92, 9.75], [0.0, 2.92, 11.83], [-1.46, 1.46, 11.83], [-1.44, 1.48, 13.95], [0.02, 2.94, 13.89], [0.05, 2.96, 16.13], [-1.42, 1.51, 16.01], [-1.39, 1.53, 18.35], [0.07, 2.99, 18.09], [1.75, 3.12, 30.9], [-2.73, 5.66, 28.84], [-3.7, 4.68, 26.78], [1.71, 3.08, 24.76], [-2.81, 5.58, 22.79], [-3.99, 4.37, 20.81], [-2.92, 1.95, 30.9], [-1.56, 1.56, 28.84], [0.39, 3.51, 26.78], [-2.96, 1.9, 24.75], [-1.64, 1.49, 22.68], [0.07, 3.16, 20.14], [-0.59, 2.54, 30.9], [0.78, 2.15, 28.84], [-0.2, 1.17, 26.78], [-0.63, 2.49, 24.74], [0.67, 2.1, 22.7], [-0.5, 0.84, 20.71], [-4.68, 3.71, 30.9], [-3.31, 3.32, 28.84], [-4.29, 2.34, 26.78], [-4.72, 3.68, 24.74], [-3.37, 3.22, 22.77], [-4.61, 2.06, 20.76], [-2.34, 4.29, 30.9], [-0.98, 3.9, 28.84], [-1.95, 2.93, 26.78], [-2.37, 4.24, 24.74], [-1.02, 3.8, 22.65], [-2.3, 2.63, 20.65]], "largest_force_eV_per_A": 0.065}, "run_times": ["structure search with the learned potential PET-MAD and D3 (66 atoms): 108 s on 16 vCPUs (AMD EPYC).", "r²SCAN+rVV10 relaxation of a slab in our DFT code, 5 runs (30 to 66 atoms): 45 to 1,000 s each on 16 vCPUs (AMD EPYC).", "r²SCAN+rVV10 single point of a slab in our DFT code, 5 runs (30 to 66 atoms): 24 to 259 s each on 16 vCPUs (AMD EPYC)."]}